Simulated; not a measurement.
{"formula": "Sr2Pt6GeP", "space_group": "Pmmn", "property": "optical response and colour of a metal", "method": {"name": "r²SCAN", "program": "dft", "known_error": "In our tests on 21 metals, its reflectance near 633 nm missed the measured one by 4 percentage points in the median, but by 19 to 28 in copper, TiN and AuAl₂, and in an earlier test by 38 in VN."}, "notes": ["The spectrum is that of independent particles, without local fields or spin–orbit coupling. The free electrons' damping isn't calculated, but taken as 0.1 eV. The transitions between bands are smeared by 0.1 eV, and their lifetimes, which would smooth peaks and dips, are left out.", "A reflectance is a flat surface's at normal incidence, and the colour is that of its mirror reflection in daylight. They and ε are means over polarisations. The film is free-standing and has that mean ε, and the sunlight is AM1.5G. The sphere is far smaller than the wavelength, and a value for a range is a mean over photon energy. The dip is the lowest clear local minimum from 390 to 750 nm, and its place is only rough.", "The lowest plasmon is taken as the first energy at which ε₁ rises through zero with an ε₂ under 2, or under 5 if that zero is sharp. The strongest peak of energy loss can lie far higher. Over 8 eV ε₁ often grazes zero, so the plasmon can be many eV wide, and another zero could have counted. Its energy hasn't been tested against measurement."], "structure": {"origin_choice": 2, "cell": {"a": 5.626, "b": 8.629, "c": 8.13}, "sites": [["Sr", "4e", 0.25, 0.5124, 0.2202], ["Pt", "4e", 0.25, 0.5029, 0.6162], ["Pt", "4f", 0.0035, 0.25, 0.0256], ["Pt", "4f", 0.0032, 0.25, 0.5015], ["Ge", "2a", 0.25, 0.25, 0.7696], ["P", "2b", 0.25, 0.75, 0.7475]], "relaxed_in": "r²SCAN", "starting_structure": "a calculated one from the Alexandria database"}, "values": {"unscreened_plasma_energy_of_free_electrons_eV": 3.38, "least_unscreened_plasma_energy_over_polarisations_eV": 3.05, "polarisation_of_plasmon_and_onset": "along a", "lowest_plasmon_eV": 12.04, "interband_onset_eV": null, "reflectance_percent": {"450 nm": 52, "550 nm": 51, "633 nm": 48, "650 nm": 48}, "permittivity_at_633_nm": {"ε1": 0.77, "ε2": 15}, "dip_in_reflectance": {"wavelength_nm": 630, "reflectance_percent": 48}, "interband_ε2": {"0.5 eV": 86, "0.75 eV": 59, "1 eV": 30, "1.25 eV": 20, "1.5 eV": 16, "2 eV": 15, "3 eV": 9.8, "5 eV": 5.7}, "colour_CIELAB": {"L*": 76, "a*": -3, "b*": -1, "C*": 3}, "sunlight_absorbed_by_an_opaque_piece_percent": 41, "daylight_through_a_10_nm_film_percent": 27, "width_of_hyperbolic_range_eV": 0.0, "absorption_of_a_small_sphere_in_water_um2_per_um3": {"400 to 700 nm": 20, "700 to 1350 nm": 7.1}, "mean_interband_ε2_from_800_to_2500_nm": 39}, "ground_state": {"method": "r²SCAN", "program": "dft", "energy_above_hull_meV_per_atom": 36, "magnetic_order": "none"}, "notes_on_the_results": {"notes": ["The free electrons' plasma energy is 3.38 eV (3.6 along a, 3.4 along b and 3.0 along c). The plasmon is given for light polarised along a, where the crystal conducts best. That polarisation's ε₁ first rises through zero at 1.51 eV, but with an ε₂ of 18 that is too damped to count as a plasmon. The lowest zero that is sharp, or has little loss, is the plasmon at 12.04 eV.", "For light polarised along a, the ε₂ of the transitions between bands is already over 1 at 0.3 eV, the lowest energy that is looked at, so no onset is given. A clear window, in which it stays under 1 just above the plasmon, is looked for only where the plasmon lies under 5 eV.", "At 633 nm, depending on the polarisation, it reflects 52% along a, 46% along b and 45% along c, a contrast of 7 points.", "The absorption of a small sphere of it in water has no strong, clear peak between 0.5 and 5 eV, but rises to 68 μm² per μm³ by 5 eV. The sphere's plasmon needs ε₁ near −3.5 and a small ε₂.", "From 3.58 eV to 5.96 eV, ε₁ is negative for one polarisation and positive for another, and that is the widest of several such stretches. But to count as hyperbolic it has to be larger in size than ε₂ in both, and no such range is 0.05 eV wide. Within that stretch it comes nearest at 3.90 eV, where ε is −2.1 + 7.5i along a, 1.5 + 5.3i along b and −1.1 + 7.1i along c."]}, "run_times": {"this_property": ["r²SCAN single point with independent-particle optics (20 atoms, 160 k-points, 80-point k-mesh for the optics, 342 bands, k·p interpolation between the k-points): 2.2 min on 16 vCPUs (Intel Xeon)."]}}